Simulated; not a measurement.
{"formula": "Tl2Cd2TeO6", "space_group": "C2/m", "property": "spin–orbit splittings at the band edges", "method": {"name": "r²SCAN with spin–orbit coupling", "program": "dft", "known_error": "In our tests on 11 semiconductors with no atom heavier than tellurium, r²SCAN's split-off energies were typically 5% under the measured ones (in Carrier and Wei, arXiv:cond-mat/0403409), while its gaps are usually too narrow, and its spin splittings have had only one test against measurement (Sakano et al., arXiv:1205.3005)."}, "notes": ["The bands, and so the gap, were made self-consistent with spin–orbit coupling, with no atom moved.", "The crystal has an inversion, which with time reversal keeps every level twofold, so no band's spins are split.", "Coordinates of k are in the reciprocal axes of the conventional cell.", "The remaining notes are on the crystal's structure and ground state.", "The gap of an oxide of Zn, Cd, In or tetravalent Sn in r²SCAN is often half the real one."], "values": {"r²SCAN_gap_without_the_coupling_eV": 1.58, "r²SCAN_gap_with_the_coupling_eV": 1.52, "valence_top_at": "near k = (0.08, 0, 0.08)", "conduction_bottom_at": "zone-boundary point k = (0, 0, 0.5)", "valence_spin_splitting_meV": 0, "valence_spin_splitting_coefficient_α_eV_Å": 0, "conduction_spin_splitting_meV": 0, "conduction_spin_splitting_coefficient_α_eV_Å": 0}, "structure": {"cell": {"a": 5.765, "b": 9.859, "c": 6.69, "beta": 106.25}, "sites": [["Tl", "4g", 0, 0.173, 0], ["Cd", "4h", 0, 0.336, 0.5], ["Te", "2c", 0, 0, 0.5], ["O", "4i", 0.2181, 0, 0.3207], ["O", "8j", 0.1994, 0.1422, 0.6652]], "relaxed_in": "r²SCAN", "starting_structure": "a calculated one, made by putting other elements into a structure from the Materials Project or the Crystallography Open Database and relaxing it with the learned potential PET-OMat"}, "ground_state": {"method": "r²SCAN", "program": "dft", "energy_above_hull_meV_per_atom": 38, "magnetic_order": "none"}, "notes_on_the_results": {"notes": ["Without the coupling, neither edge is a threefold level that lies clear of the other bands, so no split-off energy is given."]}, "run_times": {"this_property": ["r²SCAN+SOC single point with band energies (11 atoms, 48 k-points, with a search for the band edges over many further k-points): 10 s on 16 vCPUs (Intel Xeon)."]}}